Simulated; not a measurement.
{"formula": "Ca2Fe2O5", "space_group": "Pnma", "property": "cell", "units": {"volume": "Å³ per atom", "a": "Å", "b": "Å", "c": "Å"}, "notes": ["The measured volume is a single paper's, mostly at room temperature, and other papers' can differ from it by 1 or 2%.", "A calculated cell leaves out zero-point and thermal expansion, unless its method names them.", "The starting structure is a measured one from the Crystallography Open Database, with 36 atoms in the primitive cell.", "The ground states with a U are in r²SCAN+U (U = 2.5 eV on Fe) and PBE+U (U = 3.5 eV on Fe).", "Each ground state has the lowest of a few collinear magnetic orders, which needn't be the real crystal's.", "A method without structure_from relaxed the crystal itself. Its time sums all of its runs on this crystal, with any search of magnetic orders. A method with structure_from starts from that ground state, whose runs its time leaves out, and so does one with relaxed_again_from, which then relaxes the crystal by its own method. Runs on elements and free atoms, which many crystals share, are mostly left out too. Machines differ, so like runs' times can differ severalfold. K-points are counted before symmetry."], "notes_on_several_methods": [{"methods": ["LDA", "PBEsol"], "note": "The ground state's runs didn't search the filling of the open d or f shell, so a state of lower energy, perhaps with a gap, may have been missed."}], "calculated": {"learned potentials": [{"method": "PET-OMATPES (a learned potential that was trained on r²SCAN), at its own relaxed structure and not DFT's", "program": "UPET 0.3.1; MACE 0.3.16; ASE 3.30", "calculation": "a look by learned potentials", "values": {"volume": 12.37}, "vCPU_hours": 0.57, "longest_run": "The learned potentials MACE-MPA-0, PET-MAD, PET-OMat and PET-OMATPES, relaxation in each (36 atoms): 50 s on 4 vCPUs (AMD EPYC)"}], "the local density approximation": [{"method": "LDA", "program": "our DFT code", "values": {"volume": 11.18, "a": 5.155, "b": 14.615, "c": 5.342}, "magnetic_order": "antiferromagnetic", "vCPU_hours": 90, "longest_run": "Our DFT code, LDA relaxation (72 atoms, 60 k-points, spin-polarised, 16 steps): 44 min on 16 vCPUs (AMD EPYC)"}], "GGAs": [{"method": "AM05", "program": "VASP 6.6.1", "values": {"volume": 12.12, "a": 5.405, "b": 14.634, "c": 5.516}, "magnetic_order": "antiferromagnetic"}, {"method": "BLYP", "program": "our DFT code", "values": {"volume": 12.97, "a": 5.554, "b": 14.954, "c": 5.62}, "magnetic_order": "antiferromagnetic", "vCPU_hours": 24, "longest_run": "Our DFT code, BLYP relaxation (36 atoms, 100 k-points, spin-polarised, 15 steps): 23 min on 16 vCPUs (AMD EPYC)"}, {"method": "PBE", "program": "VASP 6.6.1", "values": {"volume": 12.58, "a": 5.479, "b": 14.81, "c": 5.579}, "magnetic_order": "antiferromagnetic"}, {"method": "PBE", "program": "our DFT code", "values": {"volume": 12.58, "a": 5.481, "b": 14.816, "c": 5.579}, "magnetic_order": "antiferromagnetic", "vCPU_hours": 22, "longest_run": "Our DFT code, PBE relaxation (36 atoms, 100 k-points, spin-polarised, 15 steps): 21 min on 16 vCPUs (AMD EPYC)"}, {"method": "PBEsol", "program": "our DFT code", "values": {"volume": 12.04, "a": 5.391, "b": 14.609, "c": 5.505}, "magnetic_order": "antiferromagnetic", "vCPU_hours": 81, "longest_run": "Our DFT code, PBEsol relaxation (72 atoms, 48 k-points, spin-polarised, 14 steps): 73 min on 16 vCPUs (AMD EPYC)"}, {"method": "PBEsol", "program": "VASP 6.6.1", "values": {"volume": 12.04, "a": 5.391, "b": 14.608, "c": 5.504}, "magnetic_order": "antiferromagnetic"}, {"method": "revPBE", "program": "our DFT code", "values": {"volume": 12.93, "a": 5.53, "b": 14.953, "c": 5.628}, "magnetic_order": "antiferromagnetic", "vCPU_hours": 22, "longest_run": "Our DFT code, revPBE relaxation (36 atoms, 100 k-points, spin-polarised, 12 steps): 13 min on 16 vCPUs (AMD EPYC)"}, {"method": "RPBE", "program": "our DFT code", "values": {"volume": 13.05, "a": 5.547, "b": 15.003, "c": 5.645}, "magnetic_order": "antiferromagnetic", "vCPU_hours": 18, "longest_run": "Our DFT code, RPBE single point (72 atoms, 24 k-points, spin-polarised, light settings): 9.3 min on 16 vCPUs (Intel Xeon)"}, {"method": "PBEsol, at 300 K with vibrations, on the crystal relaxed again in that", "program": "Our DFT code; the learned potential PET-OMat", "relaxed_again_from": "r²SCAN+U", "calculation": "quasi-harmonic phonons", "magnetic_order_of_its_ground_state": "antiferromagnetic", "notes": ["Learned potentials only chose its wavevectors and screened its stability."], "values": {"volume": 12.21}, "details": {"volume": "and 12.05 without them"}, "vCPU_hours": 93, "longest_run": "Our DFT code, PBEsol single point (72 atoms, 36 k-points, spin-polarised, 528 eV cutoff): 18 min on 16 vCPUs (Intel Xeon)"}], "GGAs with dispersion forces": [{"method": "BEEF-vdW", "program": "VASP 6.6.1", "values": {"volume": 12.82, "a": 5.518, "b": 14.902, "c": 5.613}, "magnetic_order": "antiferromagnetic"}, {"method": "optB86b-vdW", "program": "VASP 6.6.1", "values": {"volume": 12.26, "a": 5.426, "b": 14.693, "c": 5.538}, "magnetic_order": "antiferromagnetic"}, {"method": "optB88-vdW", "program": "VASP 6.6.1", "values": {"volume": 12.37, "a": 5.452, "b": 14.735, "c": 5.544}, "magnetic_order": "antiferromagnetic"}, {"method": "PBE+D3", "program": "our DFT code", "values": {"volume": 12.32, "a": 5.44, "b": 14.713, "c": 5.542}, "magnetic_order": "antiferromagnetic", "vCPU_hours": 42, "longest_run": "Our DFT code, PBE+D3 relaxation (72 atoms, 48 k-points, spin-polarised, 13 steps): 54 min on 16 vCPUs (AMD EPYC)"}, {"method": "rev-vdW-DF2", "program": "VASP 6.6.1", "values": {"volume": 12.3, "a": 5.433, "b": 14.707, "c": 5.54}, "magnetic_order": "antiferromagnetic"}, {"method": "revPBE+D3", "program": "our DFT code", "values": {"volume": 12.4, "a": 5.453, "b": 14.74, "c": 5.556}, "magnetic_order": "antiferromagnetic", "vCPU_hours": 19, "longest_run": "Our DFT code, revPBE+D3 relaxation (36 atoms, 100 k-points, spin-polarised, 14 steps): 13 min on 16 vCPUs (AMD EPYC)"}, {"method": "rVV10", "program": "VASP 6.6.1", "values": {"volume": 12.61, "a": 5.496, "b": 14.824, "c": 5.57}, "magnetic_order": "antiferromagnetic"}, {"method": "vdW-DF-cx", "program": "VASP 6.6.1", "values": {"volume": 12.15, "a": 5.399, "b": 14.656, "c": 5.53}, "magnetic_order": "antiferromagnetic"}, {"method": "vdW-DF2", "program": "VASP 6.6.1", "values": {"volume": 13.14, "a": 5.582, "b": 15.025, "c": 5.639}, "magnetic_order": "antiferromagnetic"}, {"method": "vdW-DF3-opt2", "program": "VASP 6.6.1", "values": {"volume": 12.22, "a": 5.416, "b": 14.676, "c": 5.535}, "magnetic_order": "antiferromagnetic"}], "meta-GGAs": [{"method": "LAK", "program": "VASP 6.6.1", "values": {"volume": 12.63, "a": 5.475, "b": 14.786, "c": 5.614}, "magnetic_order": "antiferromagnetic"}, {"method": "revTPSS", "program": "VASP 6.6.1", "values": {"volume": 12.38, "a": 5.424, "b": 14.73, "c": 5.58}, "magnetic_order": "antiferromagnetic"}, {"method": "r²SCAN", "program": "our DFT code", "values": {"volume": 12.33, "a": 5.425, "b": 14.684, "c": 5.574}, "magnetic_order": "antiferromagnetic", "vCPU_hours": 20, "longest_run": "Our DFT code, r²SCAN relaxation (36 atoms, 100 k-points, spin-polarised, 10 steps): 11 min on 16 vCPUs (Intel Xeon)"}, {"method": "r²SCAN", "program": "VASP 6.6.1", "values": {"volume": 12.31, "a": 5.423, "b": 14.668, "c": 5.572}, "magnetic_order": "antiferromagnetic"}, {"method": "r²SCAN", "program": "ABINIT 10.8.3", "values": {"volume": 12.35, "a": 5.428, "b": 14.683, "c": 5.576}, "magnetic_order": "antiferromagnetic, undecided"}, {"method": "r²SCAN+D3", "program": "our DFT code", "values": {"volume": 12.22, "a": 5.406, "b": 14.637, "c": 5.559}, "magnetic_order": "antiferromagnetic", "vCPU_hours": 14, "longest_run": "Our DFT code, r²SCAN+D3 relaxation (36 atoms, 100 k-points, spin-polarised, 9 steps): 8.7 min on 16 vCPUs (Intel Xeon)"}, {"method": "r²SCAN+D4", "program": "our DFT code", "values": {"volume": 12.25, "a": 5.415, "b": 14.651, "c": 5.56}, "magnetic_order": "antiferromagnetic", "vCPU_hours": 13, "longest_run": "Our DFT code, r²SCAN+D4 relaxation (36 atoms, 100 k-points, spin-polarised, 8 steps): 3.6 min on 16 vCPUs (AMD EPYC)"}, {"method": "r²SCAN+rVV10", "program": "our DFT code", "values": {"volume": 12.22, "a": 5.403, "b": 14.642, "c": 5.56}, "magnetic_order": "antiferromagnetic", "vCPU_hours": 13, "longest_run": "Our DFT code, r²SCAN+rVV10 relaxation (36 atoms, 24 k-points, spin-polarised, 7 steps): 4.8 min on 16 vCPUs (Intel Xeon)"}], "functionals with a Hubbard U": [{"method": "PBE+U", "program": "our DFT code", "values": {"volume": 12.79, "a": 5.523, "b": 14.809, "c": 5.629}, "magnetic_order": "antiferromagnetic", "vCPU_hours": 10, "longest_run": "Our DFT code, PBE+U relaxation (36 atoms, 100 k-points, spin-polarised, 7 steps): 5.8 min on 16 vCPUs (Intel Xeon)"}, {"method": "r²SCAN+U", "program": "our DFT code", "values": {"volume": 12.44, "a": 5.449, "b": 14.689, "c": 5.593}, "magnetic_order": "antiferromagnetic", "vCPU_hours": 11, "H100_GPU_hours": 0.007, "longest_run": "Our DFT code, r²SCAN+U relaxation (36 atoms, 18 k-points, spin-polarised, 8 steps): 4.4 min on 16 vCPUs (Intel Xeon)"}, {"method": "r²SCAN+U, at 300 K with vibrations", "program": "Our DFT code; the learned potential PET-OMat", "structure_from": "r²SCAN+U", "calculation": "quasi-harmonic phonons", "magnetic_order_of_its_ground_state": "antiferromagnetic", "notes": ["Learned potentials only chose its wavevectors and screened its stability."], "values": {"volume": 12.59}, "details": {"volume": "and 12.44 without them"}, "vCPU_hours": 84, "longest_run": "Our DFT code, r²SCAN+U single point (72 atoms, 32 k-points, spin-polarised): 26 min on 16 vCPUs (Intel Xeon)"}], "hybrid functionals": [{"method": "B3LYP", "program": "our DFT code", "values": {"volume": 12.69, "a": 5.503, "b": 14.792, "c": 5.612}, "magnetic_order": "antiferromagnetic", "vCPU_hours": 43, "longest_run": "Our DFT code, B3LYP relaxation (36 atoms, 12 k-points, spin-polarised, 8 steps): 20 min on 16 vCPUs (AMD EPYC)"}, {"method": "HSE06", "program": "our DFT code", "values": {"volume": 12.4, "a": 5.442, "b": 14.685, "c": 5.588}, "magnetic_order": "antiferromagnetic", "vCPU_hours": 40, "longest_run": "Our DFT code, HSE06 relaxation (36 atoms, 12 k-points, spin-polarised, 9 steps): 24 min on 16 vCPUs (AMD EPYC)"}, {"method": "HSE06+D3", "program": "our DFT code", "values": {"volume": 12.11, "a": 5.393, "b": 14.564, "c": 5.55}, "magnetic_order": "antiferromagnetic", "vCPU_hours": 32, "longest_run": "Our DFT code, HSE06+D3 relaxation (36 atoms, 12 k-points, spin-polarised, 8 steps): 18 min on 16 vCPUs (AMD EPYC)"}, {"method": "HSEsol", "program": "our DFT code", "values": {"volume": 12.06, "a": 5.388, "b": 14.546, "c": 5.539}, "magnetic_order": "antiferromagnetic", "vCPU_hours": 45, "longest_run": "Our DFT code, HSEsol relaxation (36 atoms, 12 k-points, spin-polarised, 5 steps): 34 min on 16 vCPUs (Intel Xeon)"}, {"method": "PBE0", "program": "our DFT code", "values": {"volume": 12.39, "a": 5.44, "b": 14.681, "c": 5.586}, "magnetic_order": "antiferromagnetic", "vCPU_hours": 42, "longest_run": "Our DFT code, PBE0 relaxation (36 atoms, 12 k-points, spin-polarised, 6 steps): 25 min on 16 vCPUs (Intel Xeon)"}, {"method": "r²SCAN0", "program": "our DFT code", "values": {"volume": 12.25, "a": 5.409, "b": 14.629, "c": 5.571}, "magnetic_order": "antiferromagnetic", "vCPU_hours": 47, "longest_run": "Our DFT code, r²SCAN0 relaxation (36 atoms, 12 k-points, spin-polarised, 7 steps): 28 min on 16 vCPUs (AMD EPYC)"}, {"method": "r²SCANh", "program": "our DFT code", "values": {"volume": 12.3, "a": 5.419, "b": 14.66, "c": 5.574}, "magnetic_order": "antiferromagnetic", "vCPU_hours": 40, "longest_run": "Our DFT code, r²SCANh relaxation (36 atoms, 12 k-points, spin-polarised, 5 steps): 26 min on 16 vCPUs (AMD EPYC)"}]}, "without_a_value": [{"methods": ["SCAN in VASP"], "why": "Our set-up doesn't run it."}, {"methods": ["r²SCAN-L in VASP"], "why": "Our set-up doesn't run it."}, {"methods": ["OFR2 in VASP"], "why": "Our set-up doesn't run it."}, {"methods": ["AFQMC on the volume"], "why": "Our set-up doesn't run it: As it's set up here, AFQMC walks closed shells at one k-point, so it takes only an insulator without moments, and this crystal isn't one."}]}